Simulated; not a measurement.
{"property": "migration barrier of a dopant or an impurity", "host": "AlAs", "host_structure": "zinc-blende", "guest": "O", "defect": "interstitial O", "charge": 0, "unpaired_electrons": 0, "choice_of_charge": "A rough first look in r²SCAN tried the charges +2, 0 and −2. This one was taken as the lowest of those over part of the gap. It needn't be the stable one at a given Fermi level.", "definition": "The highest point of the lowest path that was found on which the guest can travel without end in at least one direction, counted from the defect's lowest form (a form is a relaxed local minimum), at a fixed charge and spin. As for diffusion in equilibrium, the path needn't pass through that form, though a guest that starts there has to get out of it first. The guest may take a host atom's site while that atom stays beside it (within 3.3 Å for the lowest form, unless the path has a lower one, and about 4.7 Å on the way, or 0.3 Å more in the larger cell). It leaves out the energy to form the defect, and any trapping at others.", "method": "Plane-wave PAW DFT in our DFT code, on the host's r²SCAN lattice, with the supercell fixed and all atoms free. Forms were relaxed from many starts and joined by climbing-image elastic bands, in r²SCAN at 420 eV, in 64 sites with 2×2×2 k-points. The search then went on from its low forms and hops in 216 sites with one mean-value k-point. In all it took 96 relaxations and 83 bands in r²SCAN. r²SCAN's barrier is from single points on the deciding structures, at 520 eV with 2×2×2 k-points. HSE06's adds to each of those the change from r²SCAN to HSE06 in the 64-site cell, where both relaxed the forms and the bands. HSE06 had no search of its own. The barrier has no spin polarisation. Single points at 420 eV, with the searches' k-points, then tested the lowest form and the highest saddle against r²SCAN's triplet and, if that lay under 2.5 eV above, against a start with opposite spins. Warnings about magnetism can come from those. There is no zero-point, thermal, spin–orbit or added dispersion term.", "known_errors": "Against measured barriers of interstitials, r²SCAN missed 13 in covalent semiconductors, mostly silicon, by 0.11 eV on average (at worst 0.75 too low); 5 of H, Li and He in TiO₂, SnO₂ and In₂O₃ by 0.42 eV on average (at worst 1.15 too low); and 10 loosely measured ones, most in nitrides, by 0.43 eV on average (at worst 1.15 too low). HSE06 did about as well. None was of a halogen or in HfO₂, ZrO₂ or Al₂O₃, and a measured barrier can include trapping or be along a harder direction. The search can miss a lower form or path. A second one, with other random starts and twice the effort, moved 3 of 97 barriers by over 0.1 eV. VASP, on the same structures, came within 0.02 eV of 18 r²SCAN barriers of closed-shell defects in hosts with a gap, on average, and 0.11 at worst.", "doubts": ["Some of these results are doubtful; see the notes after them."], "migration_barrier_eV": {"r2SCAN": 1.38, "HSE06": 1.63}, "r2SCAN_barrier_is_for_travel": "in all three dimensions", "directions": {"about": "These are r²SCAN's as relaxed, and those by extent count from form A. Directions and planes are in the conventional cell, and stand for their equivalents, which together may span more dimensions than one path does. All but the lowest had a lighter search, and so are upper bounds.", "r2SCAN_barriers_by_extent_of_travel_eV": {"in all three dimensions": 1.37}}, "path": {"about": "Structures and energies here are r²SCAN's as relaxed, before the final single points, and energies count from form A. A letter stands for all of a form's copies by symmetry, and a hop may be taken either way. Up to five of the lowest forms are listed, with those on the path. Other atoms than those named may lie well off their sites.", "forms": {"A": {"r2SCAN_energy_eV": 0.0, "is": "O between the sites. Nearest to the guest are 1 Al at 1.69 Å and 1 As at 1.76 Å."}, "B": {"r2SCAN_energy_eV": 0.01, "is": "O between the sites. Nearest to the guest are 1 Al at 1.69 Å and 1 As at 1.76 Å."}, "C": {"r2SCAN_energy_eV": 0.09, "is": "O between the sites. Nearest to the guest are 2 Al at 1.78 to 1.95 Å and 1 As at 1.91 Å."}, "D": {"r2SCAN_energy_eV": 1.03, "is": "O between the sites. Nearest to the guest are 4 Al at 1.93 to 2.03 Å."}, "E": {"r2SCAN_energy_eV": 1.05, "is": "O between the sites. Nearest to the guest are 3 Al at 1.82 to 1.86 Å."}}, "hops": [{"hop": 1, "between": ["D", "A"], "largest_moves": "O by 2.1 Å", "r2SCAN_energies_along_it_eV": [1.03, 1.06, 1.37, 0.43, 0.06, 0.06, 0.0], "is_the_highest": true}], "a_sequence_of_hops_that_repeats": [1, 1], "at_the_highest_saddle": "Nearest to the guest are 2 Al at 1.77 to 1.80 Å."}, "r2SCAN_as_relaxed_by_sites_in_the_supercell_eV": {"64": 1.31, "216": 1.37, "64, for the larger cell's form and saddle": 1.31}, "structures": {"about": "The cells are the host's r²SCAN ones. The atoms are those within 4.5 Å of the guest, in Å from it, as r²SCAN relaxed them. The saddle needn't lie beside the lowest form.", "space_group": "F-43m (216)", "conventional_cell_ang": [[5.678, 0.0, 0.0], [0.0, 5.678, 0.0], [0.0, 0.0, 5.678]], "supercell_ang": [[0.0, 0.0, 17.034], [17.034, 0.0, 0.0], [0.0, 17.034, 0.0]], "lowest_form": ["O 0.00 0.00 0.00", "Al -0.71 0.81 -1.30", "As 1.23 -1.12 0.57", "As -2.06 2.17 0.21", "Al -0.46 -2.38 1.80", "Al 2.49 0.58 1.79", "As -1.96 -0.79 -2.66", "As 0.91 2.06 -2.64", "Al 2.43 -2.31 -1.22", "As -1.89 -0.81 3.05", "Al -3.31 0.62 1.63", "As 0.92 2.01 3.05", "Al -0.51 3.44 1.63", "As -1.89 -3.64 0.25", "Al -3.32 -2.21 -1.17", "As 3.76 2.01 0.25", "Al 2.33 3.43 -1.17"], "highest_saddle": ["O 0.00 0.00 0.00", "Al -1.02 -0.29 -1.41", "Al 1.42 -0.49 1.00", "Al -0.92 1.76 1.08", "As 0.71 -2.65 0.14", "As -2.79 0.81 -0.18", "As 0.38 0.71 2.86", "As 0.39 0.78 -3.09", "Al 1.82 2.14 -1.62", "As 3.21 0.71 -0.18", "As 0.36 3.48 -0.17", "Al -1.13 -3.70 1.35", "As -2.31 -2.06 -2.81", "As -2.47 -2.12 2.67", "Al -3.98 -0.73 1.27", "Al -1.06 -0.74 4.15", "Al 1.86 -3.70 -1.70"]}, "notes_on_the_results": {"doubts": ["The program warned of excitonic_instability at the lowest form or on the highest hop, so an electronic state may not be the lowest."]}, "warnings_in_any_run_including_those_set_aside": {"cutoff_below_recommended": "The cutoff of 420 eV is below the recommended 500 eV.", "lost_moment": "An atom or the cell lost its initial magnetic moment.", "barrier_in_doubt": "The path is highest at an end point, so it has no barrier, to the accuracy of force_tolerance.", "neb_end_point": "The first end point is at least 0.028 eV higher than another geometry on the same side of the energy maximum, so the barrier from this end point is underestimated.", "excitonic_instability": "At the first end point: This calculation may have missed a lower-energy state that has a band gap or unpaired electrons.", "gap_may_close": "The band gap may be spurious or overestimated because this calculation uses exact exchange with too few k-points.", "neb_electronic_states": "The barrier may be based on energies from two different electronic states."}, "run_times": ["a first look at one charge, with several r²SCAN relaxations side by side, in our DFT code (65 atoms): 533 s on 16 vCPUs (AMD EPYC).", "a stretch of the search, which is many r²SCAN relaxations and elastic bands, in our DFT code, 6 runs (65 to 217 atoms): 3,194 to 6,619 s each on 16 vCPUs (AMD EPYC).", "r²SCAN single point, in our DFT code, 2 runs (65 atoms): 50 to 52 s each on 16 vCPUs (AMD EPYC).", "r²SCAN single point, at the higher cutoff and on the finer mesh, in our DFT code, 4 runs (217 atoms): 293 to 331 s each on 16 vCPUs (AMD EPYC).", "relaxations in r²SCAN and then in HSE06, in our DFT code, 2 runs (65 atoms): 181 to 199 s each on 16 vCPUs (AMD EPYC).", "elastic bands in r²SCAN and then in HSE06, with their ends' relaxations, in our DFT code, 2 runs (65 atoms): 1,183 to 1,767 s each on 16 vCPUs (AMD EPYC).", "HSE06 single point, in our DFT code (65 atoms): 173 s on 16 vCPUs (AMD EPYC).", "r²SCAN single points that test a closed shell against spin-polarised states, in our DFT code (217 atoms): 820 s on 16 vCPUs (AMD EPYC).", "r²SCAN and HSE06 single points that test a closed shell against spin-polarised states, in our DFT code, 2 runs (65 atoms): 930 to 1,142 s each on 16 vCPUs (AMD EPYC)."]}